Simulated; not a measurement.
{"material": "amorphous Zn₅₅In₁₆Sn₁₅Si₁₄ oxide", "nominal_atomic_percent": {"In": 6.75, "O": 57.81, "Si": 5.91, "Sn": 6.33, "Zn": 23.21}, "how_its_cells_were_made": "The learned potential PET-MAD-S 1.6 cooled 6 melts of about 99 atoms (starting temperature 2400 to 3000 K) at 54 to 66 K/ps, with its pressure corrected to DFT's, to 45% of their starting temperature, and then to 300 K in a few ps. VASP, in r²SCAN+rVV10 without spin, then relaxed each glass's atoms and volume at 0 K. Springs kept the hot anions from pairing. So fast a quench leaves more disorder than a real glass has, and the composition may really crystallise or unmix.", "cell": "Number 2 of 6. One cell's values scatter about the glass's.", "atoms_in_the_cell": {"In": 8, "O": 59, "Si": 6, "Sn": 6, "Zn": 23}, "structure": {"method": "A learned potential's quench, last relaxed in r²SCAN+rVV10 by our DFT code.", "cubic_cell_side_angstrom": 10.742, "positions_angstrom": {"In": [[3.65, 6.05, 4.62], [9.0, 1.22, 10.56], [9.6, 6.73, 8.07], [4.52, 9.16, 7.02], [4.39, 0.55, 1.6], [7.46, 1.83, 7.73], [1.85, 0.25, 10.3], [2.41, 8.5, 1.9]], "O": [[8.39, 5.08, 0.46], [10.68, 8.44, 6.53], [8.43, 2.33, 1.45], [1.95, 6.37, 6.01], [7.62, 5.33, 8.58], [0.41, 3.79, 1.69], [6.6, 8.81, 0.33], [8.09, 1.04, 4.74], [5.57, 9.9, 5.4], [8.8, 7.77, 9.74], [6.2, 0.69, 0.5], [9.43, 7.8, 1.57], [3.1, 1.64, 9.24], [5.24, 3.71, 0.32], [3.87, 1.71, 6.64], [0.85, 10.08, 8.62], [5.54, 2.44, 8.43], [2.59, 1.52, 1.09], [2.28, 4.41, 9.86], [8.8, 9.19, 4.09], [8.21, 0.18, 8.84], [9.94, 3.46, 4.47], [1.26, 3.73, 6.58], [0.7, 7.51, 8.79], [3.6, 9.64, 0.23], [4.69, 7.2, 6.19], [0.61, 9.78, 0.87], [0.75, 8.54, 3.36], [3.35, 7.24, 9.1], [7.55, 4.16, 3.37], [6.98, 5.84, 5.21], [3.81, 7.09, 1.07], [4.87, 10.62, 8.36], [10.1, 4.66, 9.31], [3.14, 4.1, 1.89], [2.42, 8.93, 6.85], [8.5, 10.35, 1.24], [3.27, 7.89, 3.85], [5.03, 5.15, 7.74], [9.97, 6.26, 4.28], [6.11, 9.96, 2.65], [6.89, 3.07, 6.07], [9.69, 5.18, 6.69], [1.94, 2.64, 3.69], [9.47, 2.06, 7.03], [0.87, 0.89, 5.93], [8.07, 2.94, 9.52], [3.81, 4.05, 5.19], [1.6, 5.25, 3.58], [3.13, 10.35, 2.97], [5.99, 6.33, 10.62], [5.44, 2.07, 2.84], [1.12, 6.97, 0.98], [10.56, 0.68, 3.16], [5.18, 5.32, 3.25], [8.05, 7.69, 6.93], [5.91, 8.15, 8.46], [0.18, 1.72, 9.81], [7.2, 6.78, 2.63]], "Si": [[4.29, 1.37, 8.18], [8.51, 4.49, 9.7], [6.88, 10.15, 1.24], [1.04, 8.73, 7.71], [1.73, 3.9, 2.65], [6.77, 5.58, 3.59]], "Sn": [[10.0, 1.49, 4.97], [0.5, 5.08, 5.32], [6.39, 6.56, 7.12], [9.96, 9.59, 2.51], [4.77, 8.01, 10.27], [7.76, 7.01, 0.7]], "Zn": [[0.67, 3.57, 10.46], [10.5, 3.6, 7.72], [8.33, 4.32, 5.52], [4.74, 5.41, 1.31], [9.18, 7.76, 5.25], [7.19, 10.06, 4.46], [4.49, 9.36, 3.98], [9.32, 3.64, 2.48], [3.24, 6.22, 7.51], [5.7, 4.52, 9.41], [2.31, 2.34, 5.75], [2.3, 6.19, 10.45], [1.69, 0.91, 2.81], [0.06, 6.68, 2.6], [6.59, 2.67, 1.18], [4.24, 3.37, 3.45], [6.83, 2.34, 4.17], [7.61, 9.11, 8.8], [0.13, 0.9, 7.8], [5.02, 3.48, 6.57], [10.65, 8.12, 10.63], [3.38, 3.06, 10.71], [1.62, 8.28, 5.09]]}}, "density": {"method": "The volume that VASP's r²SCAN+rVV10 gave after the learned potential's quench.", "known_error": "It was 4% from the measured density (root mean square) in 45 oxide glasses and dense films.", "g_per_cm3": 5.69}, "thermal_conductivity": {"method": "Calculated by the harmonic theory of Allen and Feldman, in r²SCAN+rVV10 without spin, by our plane-wave PAW DFT code. That relaxed the cell's atoms again at its volume, to 0.003 eV/Å, and found its force constants by perturbation theory, at 500 eV and Γ. They were interpolated to 4×4×4 wavevectors, with the long-ranged forces of the Born charges. A mode's diffusivity sums its couplings to the others by the heat flux, and we gave that sum's delta function a Gaussian's standard deviation of 1 meV, which is four spacings of the lower half of the modes. The modes have Bose–Einstein statistics, and the structure is frozen at every temperature. Anharmonicity, the long free paths of sound waves, any electrons' heat and a film's interfaces are left out.", "known_error": "It usually reads low, and it failed its check on films. For about 55 bulk oxide glasses at room temperature, it gave a median 0.8 of the measured value, and 0.65 to 1.1 for eight in ten. About a quarter of those were measured as diffusivities, which we multiplied by our own heat capacities. For 19 oxide and nitride films the median was 0.8 too, but that range was 0.5 to 1.6, and it predicted the changes between one laboratory's films no better than assuming none. In–Zn and In–Ga–Zn oxides read 0.45 to 0.75, and no oxide of Hf or Zr could be checked. Other temperatures are nearly unchecked, and the cold values can be much lower still, as Si₃N₄'s was at 100 K.", "at_300_k_w_per_m_k": 0.725, "along_x_y_and_z_at_300_k_w_per_m_k": [0.768, 0.657, 0.75], "by_temperature_w_per_m_k": {"100 K": 0.426, "150 K": 0.55, "200 K": 0.632, "250 K": 0.687, "300 K": 0.725, "400 K": 0.771, "500 K": 0.796, "600 K": 0.811}}, "dielectric_response": {"method": "Perturbation theory in r²SCAN+rVV10 by our DFT code, on a shifted 2×2×2 mesh, with the ions' part from the harmonic modes at Γ. One soft mode can dominate that part in a cell.", "known_error": "These weren't themselves checked against measurements. In 356 oxide cells both constants were a median 2% above those of a method in VASP, whose static constant erred by about 25% against measured oxides. That one was 1.6 to 1.8 times too high for five of nine films with much La or Zr, and only 0.4 to 0.6 of the four highest measured constants, those of Nb₂O₅, SrTa₂O₆, LaLuO₃ and a bismuth borate.", "electronic_dielectric_constant": 3.89, "static_dielectric_constant": 13.4, "mean_born_charges_e": {"In": 3.23, "O": -2.0, "Si": 3.21, "Sn": 3.96, "Zn": 2.14}}, "run_times": ["r²SCAN+rVV10 relaxation, perturbation theory with a field and Allen–Feldman sums in our DFT code (102 atoms): 563 s on 16 vCPUs (AMD EPYC)."]}